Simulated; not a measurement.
{"formula": "C4H9B5La2O15", "space_group": "Cc", "property": "electric field gradients and quadrupole couplings", "method": {"name": "r²SCAN+rVV10", "program": "dft", "known_error": "In our tests on 74 crystals, 83 quadrupole couplings of various elements lay typically 10% from the measured ones, and within 25% four times in five, though small ones can be far off."}, "notes": ["The gradients are for atoms at rest. Vzz is the tensor's principal value of largest size. A coupling is the size of eQVzz/h, for the isotope's tabulated quadrupole moment Q (Stone, IAEA, INDC(NDS)-0833, 2021). A site's number counts its element's sites in the structure's order.", "Our tests had no ²H. Where water or a CH₃, NH₃ or NH₄ group turns, a measured coupling is an average, and can be far smaller.", "The remaining notes are on the crystal's structure and ground state.", "The gap in r²SCAN+rVV10 is typically 20 to 30% too narrow, by our tests."], "caution": "Some of these results are doubtful; see the notes after them.", "values": {"sites": {"La1": {"Vzz_1e21_V_per_m2": -12.5, "asymmetry": 0.63, "isotope": "139La", "quadrupole_coupling_size_MHz": 62.3, "highest_NQR_line_MHz": 12.8}, "La2": {"Vzz_1e21_V_per_m2": 10.8, "asymmetry": 0.27, "isotope": "139La", "quadrupole_coupling_size_MHz": 54.0, "highest_NQR_line_MHz": 11.5}, "H1": {"Vzz_1e21_V_per_m2": 2.84, "asymmetry": 0.03, "isotope": "2H", "quadrupole_coupling_size_MHz": 0.196, "highest_NQR_line_MHz": 0.149}, "H2": {"Vzz_1e21_V_per_m2": 2.81, "asymmetry": 0.02, "isotope": "2H", "quadrupole_coupling_size_MHz": 0.194, "highest_NQR_line_MHz": 0.147}, "H3": {"Vzz_1e21_V_per_m2": 2.75, "asymmetry": 0.03, "isotope": "2H", "quadrupole_coupling_size_MHz": 0.19, "highest_NQR_line_MHz": 0.144}, "H4": {"Vzz_1e21_V_per_m2": 3.95, "asymmetry": 0.13, "isotope": "2H", "quadrupole_coupling_size_MHz": 0.273, "highest_NQR_line_MHz": 0.214}, "H5": {"Vzz_1e21_V_per_m2": 3.47, "asymmetry": 0.15, "isotope": "2H", "quadrupole_coupling_size_MHz": 0.24, "highest_NQR_line_MHz": 0.189}, "H6": {"Vzz_1e21_V_per_m2": 3.13, "asymmetry": 0.08, "isotope": "2H", "quadrupole_coupling_size_MHz": 0.216, "highest_NQR_line_MHz": 0.166}, "H7": {"Vzz_1e21_V_per_m2": 2.79, "asymmetry": 0.05, "isotope": "2H", "quadrupole_coupling_size_MHz": 0.192, "highest_NQR_line_MHz": 0.147}, "H8": {"Vzz_1e21_V_per_m2": 2.83, "asymmetry": 0.04, "isotope": "2H", "quadrupole_coupling_size_MHz": 0.196, "highest_NQR_line_MHz": 0.149}, "H9": {"Vzz_1e21_V_per_m2": 2.77, "asymmetry": 0.03, "isotope": "2H", "quadrupole_coupling_size_MHz": 0.192, "highest_NQR_line_MHz": 0.145}, "B1": {"Vzz_1e21_V_per_m2": 0.59, "asymmetry": 0.72, "Vzz_axis": "at 90° to its shortest bond (to O)", "isotope": "11B", "quadrupole_coupling_size_MHz": 0.583, "highest_NQR_line_MHz": 0.316}, "B2": {"Vzz_1e21_V_per_m2": -0.38, "asymmetry": 0.51, "Vzz_axis": "at 32° to its shortest bond (to O)", "isotope": "11B", "quadrupole_coupling_size_MHz": 0.37, "highest_NQR_line_MHz": 0.193}, "B3": {"Vzz_1e21_V_per_m2": 2.55, "asymmetry": 0.43, "Vzz_axis": "at 89° to its shortest bond (to O)", "isotope": "11B", "quadrupole_coupling_size_MHz": 2.5, "highest_NQR_line_MHz": 1.29}, "B4": {"Vzz_1e21_V_per_m2": 2.55, "asymmetry": 0.14, "Vzz_axis": "at 87° to its shortest bond (to O)", "isotope": "11B", "quadrupole_coupling_size_MHz": 2.5, "highest_NQR_line_MHz": 1.26}, "B5": {"Vzz_1e21_V_per_m2": -0.33, "asymmetry": 0.41, "Vzz_axis": "at 45° to its shortest bond (to O)", "isotope": "11B", "quadrupole_coupling_size_MHz": 0.327, "highest_NQR_line_MHz": 0.168}, "C1": {"Vzz_1e21_V_per_m2": 0.91, "asymmetry": 0.64}, "C2": {"Vzz_1e21_V_per_m2": 4.31, "asymmetry": 0.48}, "C3": {"Vzz_1e21_V_per_m2": 4.26, "asymmetry": 0.44}, "C4": {"Vzz_1e21_V_per_m2": 0.99, "asymmetry": 0.66}, "O1": {"Vzz_1e21_V_per_m2": 8.6, "asymmetry": 0.91, "isotope": "17O", "quadrupole_coupling_size_MHz": 5.32, "highest_NQR_line_MHz": 1.43}, "O2": {"Vzz_1e21_V_per_m2": 7.91, "asymmetry": 0.61, "isotope": "17O", "quadrupole_coupling_size_MHz": 4.9, "highest_NQR_line_MHz": 1.38}, "O3": {"Vzz_1e21_V_per_m2": -4.86, "asymmetry": 0.68, "isotope": "17O", "quadrupole_coupling_size_MHz": 3.01, "highest_NQR_line_MHz": 0.84}, "O4": {"Vzz_1e21_V_per_m2": 7.64, "asymmetry": 0.48, "isotope": "17O", "quadrupole_coupling_size_MHz": 4.73, "highest_NQR_line_MHz": 1.36}, "O5": {"Vzz_1e21_V_per_m2": 7.38, "asymmetry": 0.27, "isotope": "17O", "quadrupole_coupling_size_MHz": 4.57, "highest_NQR_line_MHz": 1.35}, "O6": {"Vzz_1e21_V_per_m2": -11.6, "asymmetry": 0.59, "isotope": "17O", "quadrupole_coupling_size_MHz": 7.19, "highest_NQR_line_MHz": 2.04}, "O7": {"Vzz_1e21_V_per_m2": -11.8, "asymmetry": 0.74, "isotope": "17O", "quadrupole_coupling_size_MHz": 7.33, "highest_NQR_line_MHz": 2.02}, "O8": {"Vzz_1e21_V_per_m2": -11.9, "asymmetry": 0.68, "isotope": "17O", "quadrupole_coupling_size_MHz": 7.34, "highest_NQR_line_MHz": 2.05}, "O9": {"Vzz_1e21_V_per_m2": 8.96, "asymmetry": 0.75, "isotope": "17O", "quadrupole_coupling_size_MHz": 5.55, "highest_NQR_line_MHz": 1.53}, "O10": {"Vzz_1e21_V_per_m2": -14.3, "asymmetry": 0.75, "isotope": "17O", "quadrupole_coupling_size_MHz": 8.84, "highest_NQR_line_MHz": 2.44}, "O11": {"Vzz_1e21_V_per_m2": -11.5, "asymmetry": 0.75, "isotope": "17O", "quadrupole_coupling_size_MHz": 7.13, "highest_NQR_line_MHz": 1.97}, "O12": {"Vzz_1e21_V_per_m2": -8.69, "asymmetry": 0.92, "isotope": "17O", "quadrupole_coupling_size_MHz": 5.38, "highest_NQR_line_MHz": 1.44}, "O13": {"Vzz_1e21_V_per_m2": 11.4, "asymmetry": 0.77, "isotope": "17O", "quadrupole_coupling_size_MHz": 7.04, "highest_NQR_line_MHz": 1.94}, "O14": {"Vzz_1e21_V_per_m2": 7.34, "asymmetry": 0.38, "isotope": "17O", "quadrupole_coupling_size_MHz": 4.54, "highest_NQR_line_MHz": 1.33}, "O15": {"Vzz_1e21_V_per_m2": 8.33, "asymmetry": 0.58, "isotope": "17O", "quadrupole_coupling_size_MHz": 5.16, "highest_NQR_line_MHz": 1.46}}}, "structure": {"cell": {"a": 10.65, "b": 19.96, "c": 6.47, "beta": 90.55}, "sites": [["La", "4a", 0.0101, 0.0686, 0.0017], ["La", "4a", 0.2372, 0.2667, 0.3321], ["H", "4a", 0.0862, 0.4212, 0.0931], ["H", "4a", 0.148, 0.5009, 0.0214], ["H", "4a", 0.2036, 0.4273, 0.9012], ["H", "4a", 0.2785, 0.051, 0.4773], ["H", "4a", 0.3127, 0.0629, 0.7031], ["H", "4a", 0.3915, 0.1493, 0.5212], ["H", "4a", 0.4648, 0.1692, 1.0671], ["H", "4a", 0.4724, 0.0901, 0.9344], ["H", "4a", 0.4629, 0.0932, 0.2074], ["B", "4a", -0.0004, 0.2584, 0.037], ["B", "4a", 0.0057, 0.1938, 0.6954], ["B", "4a", 0.0297, 0.0966, 0.4577], ["B", "4a", 0.1783, 0.2725, 0.8004], ["B", "4a", 0.4112, 0.2999, 0.8469], ["C", "4a", 0.17, 0.4482, 0.0471], ["C", "4a", 0.2741, 0.4419, 0.2029], ["C", "4a", 0.292, 0.1145, 0.0538], ["C", "4a", 0.4327, 0.1175, 0.0638], ["O", "4a", 0.0032, 0.2458, 0.2559], ["O", "4a", 0.0462, 0.1241, 0.6523], ["O", "4a", 0.0818, 0.0392, 0.3931], ["O", "4a", 0.1129, 0.238, 0.6511], ["O", "4a", 0.1282, 0.2849, 0.9892], ["O", "4a", 0.2419, 0.0684, 0.9475], ["O", "4a", 0.2238, 0.1557, 0.1513], ["O", "4a", 0.2722, 0.3957, 0.3379], ["O", "4a", 0.2912, 0.295, 0.7355], ["O", "4a", 0.3465, 0.068, 0.5637], ["O", "4a", 0.3649, 0.483, 0.1984], ["O", "4a", 0.3983, 0.2875, 0.0673], ["O", "4a", 0.4019, 0.1954, 0.4681], ["O", "4a", 0.4541, 0.3697, 0.817], ["O", "4a", 0.4741, 0.3033, 0.4142]], "relaxed_in": "r²SCAN+rVV10", "starting_structure": "a calculated one from the Materials Project"}, "ground_state": {"method": "r²SCAN+rVV10", "program": "dft", "energy_above_hull_meV_per_atom": 41, "magnetic_order": "none"}, "notes_on_the_results": {"notes": ["By Löwdin's projections, B1's p orbital along the axis of Vzz holds 0.57 electrons, and the two across it 0.59 each on average; B3's p orbital along the axis of Vzz holds 0.53 electrons, and the two across it 0.63 each on average; B4's p orbital along the axis of Vzz holds 0.51 electrons, and the two across it 0.62 each on average. These counts move charge from anions to cations, so they compare only between sites with like neighbours, and to about 0.03 electron. In our tests an imbalance of under 0.2 electron followed the gradient poorly.", "Where the asymmetry is near 1, Vzz's sign and axis say little."]}, "run_times": {"this_property": ["r²SCAN+rVV10 single point with electric field gradients (70 atoms, 60 k-points): 42 s on 16 vCPUs (AMD EPYC).", "r²SCAN+rVV10 single point (70 atoms, 60 k-points): 48 s on 16 vCPUs (AMD EPYC).", "Together these used 24 vCPU-minutes."]}}